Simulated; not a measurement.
{"formula": "Mg2Rh", "space_group": "Pnma", "property": "electric field gradients and quadrupole couplings", "method": {"name": "r²SCAN", "program": "dft", "known_error": "In our tests on 74 crystals, 83 quadrupole couplings of various elements lay typically 10% from the measured ones, and within 25% four times in five, though small ones can be far off."}, "notes": ["The gradients are for atoms at rest. Vzz is the tensor's principal value of largest size. A coupling is the size of eQVzz/h, for the isotope's tabulated quadrupole moment Q (Stone, IAEA, INDC(NDS)-0833, 2021). A site's number counts its element's sites in the structure's order."], "caution": "Some of these results are doubtful; see the notes after them.", "structure": {"cell": {"a": 5.542, "b": 4.315, "c": 8.255}, "sites": [["Mg", "4c", 0.0686, 0.25, 0.2108], ["Mg", "4c", 0.1672, 0.25, 0.5602], ["Rh", "4c", 0.1706, 0.25, 0.8856]], "relaxed_in": "r²SCAN", "starting_structure": "a calculated one from the Open Quantum Materials Database"}, "values": {"sites": {"Mg1": {"Vzz_1e21_V_per_m2": 1.46, "asymmetry": 0.32, "Vzz_axis": "at 78° to its shortest bond (to Rh)", "isotope": "25Mg", "quadrupole_coupling_size_MHz": 7.04, "highest_NQR_line_MHz": 2.07}, "Mg2": {"Vzz_1e21_V_per_m2": -0.91, "asymmetry": 0.33, "Vzz_axis": "at 61° to its shortest bond (to Rh)", "isotope": "25Mg", "quadrupole_coupling_size_MHz": 4.4, "highest_NQR_line_MHz": 1.29}, "Rh": {"Vzz_1e21_V_per_m2": -2.56, "asymmetry": 0.08}}}, "ground_state": {"method": "r²SCAN", "program": "dft", "energy_above_hull_meV_per_atom": 27, "magnetic_order": "none"}, "notes_on_the_results": {"notes": ["At Rh, a coarser mesh of k-points may change the gradient by up to a quarter, or by 0.04 × 10²¹ V/m² where it is small.", "The remaining notes are on the crystal's structure and ground state.", "The crystal lies 27 meV per atom above another structure of this formula, one from the Materials Project in space group I4/mmm."]}, "run_times": {"this_property": ["r²SCAN single point with electric field gradients, 2 runs (12 atoms): 5 s (480 k-points) and 9 s (972 k-points) on 16 vCPUs (AMD EPYC)."]}}